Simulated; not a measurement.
{"series": "Loss of Br from MH3Br as a radical, in the gas", "what_changes": "the central atom, M", "about": "These values are gathered from the members' own records, and the series may have further members that aren't given here. A pair of members is compared in the methods that have both. The methods disagree on it if two put it in opposite orders, each by more than any stated margin, and it's otherwise too close to tell if one is within that margin. Signs are counted likewise. A percentage is null where the mean size is within the margin. Agreement between methods doesn't show that they're right.", "quantities": [{"quantity": "the reaction's enthalpy at 298 K, in kJ/mol", "methods_and_checks": ["Single points, in Gaussian bases, on PBE0-D3(BJ) structures, with shared vibrational and spin–orbit terms. CCSD(T) is in a triple-zeta basis, with MP2's correction to quadruple zeta. A member may never have been made. The check that follows covers only the members that are marked as within it. On 36 measured main-group bond enthalpies (nearly all to H, halogens or alkyls, and none of them to Ga or In), ωB97M-V is off by a mean of 10 kJ/mol (3.1%), and passes the marks that were set beforehand."], "members": [{"member": "CH3Br", "note": "It's within the check.", "ωB97M-V": 285.4, "PBE0-D3(BJ)": 289.2, "r²SCAN-D4": 276.4, "ωB97M(2)": 293.0, "CCSD(T)": 287.4}, {"member": "SiH3Br", "note": "It's within the check.", "ωB97M-V": 381.1, "PBE0-D3(BJ)": 376.2, "r²SCAN-D4": 373.8, "ωB97M(2)": 386.4, "CCSD(T)": 381.0}, {"member": "GeH3Br", "note": "It's within the check.", "ωB97M-V": 331.9, "PBE0-D3(BJ)": 340.0, "r²SCAN-D4": 337.5, "ωB97M(2)": 344.1, "CCSD(T)": 340.5}, {"member": "SnH3Br", "note": "It's within the check.", "ωB97M-V": 324.7, "PBE0-D3(BJ)": 331.0, "r²SCAN-D4": 329.6, "ωB97M(2)": 335.1, "CCSD(T)": 331.2}], "agreement": {"margin": 4.0, "all methods": {"on_each_member's_sign": {"agree": 4, "disagree": 0}, "on_each_pair's_order": {"agree": 6, "disagree": 0}}, "PBE0-D3(BJ) against ωB97M-V": {"on_each_member's_sign": {"agree": 4, "disagree": 0}, "on_each_pair's_order": {"agree": 6, "disagree": 0}, "mean_difference": 3.33, "mean_absolute_difference_as_percent_of_the_mean_size": 1.7, "mean_absolute_difference_in_changes_between_members_as_percent_of_their_mean_size": 14.1}, "r²SCAN-D4 against ωB97M-V": {"on_each_member's_sign": {"agree": 4, "disagree": 0}, "on_each_pair's_order": {"agree": 6, "disagree": 0}, "mean_difference": -1.45, "mean_absolute_difference_as_percent_of_the_mean_size": 2.0, "mean_absolute_difference_in_changes_between_members_as_percent_of_their_mean_size": 19.0}, "ωB97M(2) against ωB97M-V": {"on_each_member's_sign": {"agree": 4, "disagree": 0}, "on_each_pair's_order": {"agree": 6, "disagree": 0}, "mean_difference": 8.88, "mean_absolute_difference_as_percent_of_the_mean_size": 2.7, "mean_absolute_difference_in_changes_between_members_as_percent_of_their_mean_size": 8.0}, "CCSD(T) against ωB97M-V": {"on_each_member's_sign": {"agree": 4, "disagree": 0}, "on_each_pair's_order": {"agree": 6, "disagree": 0}, "mean_difference": 4.25, "mean_absolute_difference_as_percent_of_the_mean_size": 1.3, "mean_absolute_difference_in_changes_between_members_as_percent_of_their_mean_size": 10.4}}}, {"quantity": "the length of the bond that breaks, in Å", "methods_and_checks": ["Relaxed in PBE0-D3(BJ), in the DFT code. On 33 measured gas-phase bond lengths, PBE0-D3(BJ) is off by a mean of 0.009 Å (0.5%), and passes the marks that were set beforehand."], "members": [{"member": "CH3Br", "PBE0-D3(BJ)": 1.932}, {"member": "SiH3Br", "PBE0-D3(BJ)": 2.217}, {"member": "GeH3Br", "PBE0-D3(BJ)": 2.306}, {"member": "SnH3Br", "PBE0-D3(BJ)": 2.482}]}]}